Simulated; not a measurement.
{"formula": "Ag2MgSiTe4", "space_group": "I-42m", "property": "point defect", "of": {"defect": "N on Te's site"}, "method": {"name": "r²SCAN+rVV10 supercell at one k-point, searched from several starting structures in PBEsol, corrected for its size, and set against HSE06's band edges", "program": "VASP 6.6.1, with our DFT code for the band edges and the permittivity, and pydefect 0.10.1 for the correction", "known_error": "Twenty-four acceptors' levels were 0.26 eV from measured ones on average, and mostly too deep; formation energies were 0.5 eV off for Schottky and Frenkel pairs, nearly all in halides, and a like calculation of neutral oxygen vacancies was 0.8 eV off."}, "notes": ["Charges from +1 to −1 were calculated, in a supercell of 48 atoms whose images lie 11.7 Å apart. There, at one mean-value k-point, away from Γ, VASP relaxed eight defect structures with PBEsol, and then, with r²SCAN+rVV10, the best at each charge that the defect held. A relaxation stops, often at its first step in the second functional, once it is predicted to gain under 4 meV more in the first or 8 meV in the second, and that gain is counted. One that runs out of steps may have up to 50 meV left. The size correction (after Kumagai and Oba) uses a static permittivity of 9.8 to 9.9 by axis.", "Only the nearest neighbours are listed, so longer bonds may be left out.", "The remaining notes are on the crystal's structure and ground state.", "r²SCAN+rVV10 puts Cu's and Ag's filled d levels too high, so such a compound's gap is typically 0.6 to 1.1 eV too narrow, and can close.", "With spin–orbit coupling a gap in r²SCAN+rVV10 is usually too narrow, so it needn't be nearer the real one than the gap without."], "caution": "Some of these results are doubtful; see the notes after them.", "structure": {"cell": {"a": 6.27, "c": 12.535}, "sites": [["Ag", "4d", 0, 0.5, 0.25], ["Mg", "2a", 0, 0, 0], ["Si", "2b", 0, 0, 0.5], ["Te", "8i", 0.2297, 0.2297, 0.3799]], "relaxed_in": "r²SCAN+rVV10", "starting_structure": "a calculated one, made by putting other elements into a structure from the Materials Project or the Crystallography Open Database and relaxing it with the learned potential PET-OMat"}, "values": {"stable_charges": null, "transition_levels": null, "formation_energy_with_fermi_level_at_valence_band_top_eV": null, "formation_energy_with_fermi_level_in_mid_gap_eV": null}, "ground_state": {"method": "r²SCAN+rVV10", "program": "our DFT code", "energy_above_hull_meV_per_atom": 30, "magnetic_order": "none"}, "notes_on_the_results": {"notes": ["The band edges are HSE06's, by our DFT code, 1.4 eV apart. Aligned by the mean electrostatic potential, HSE06's valence-band top lies 0.31 eV below r²SCAN+rVV10's, and its conduction-band bottom 0.14 eV above r²SCAN+rVV10's, whose gap is 0.97 eV with the supercell's settings. These values leave out spin–orbit coupling, which narrows the ground state's gap by 0.18 eV. Unless it is said below, a deep level stays put while those edges move, so its depth changes by that edge's shift.", "The defect's levels aren't settled, since at a charge of +1 the whole cell rearranged. Started from the same rearrangement, the perfect supercell gains nothing that matters in PBEsol, so the rearrangement is the defect's own, and reaches too far for this cell.", "The study goes on without counting those runs of the defect, so none of the numbers below is settled. That leaves no calculated state at a charge of +1, though one there may be stable. It may lie far lower, so any formation energy below may be far too high, and any charge beyond those that were calculated is a guess. As the Fermi level rises through the gap, the defect's charge goes from 0 to −1. (0/−1) is shallow: no deeper state of its hole was found, and a hydrogen-like model with a calculated band mass of 0.52 free-electron masses binds it by roughly 0.073 eV.", "At a charge of −1, it has 1 Si at 1.69 Å, 1 Mg at 2.02 Å and 2 Ag at 2.26 Å, where Te had 1 Si at 2.53 Å, 2 Ag at 2.76 Å and 1 Mg at 2.83 Å, and lies 0.4 Å off the site, and 2 Ag atoms have moved 0.8 Å towards the defect's site.", "Formation energy, not settled: 3.02 eV with the Fermi level in mid-gap (3.65 eV at the valence-band top and 2.30 eV at the conduction-band bottom), under the conditions of growth that favour the defect most, with chemical potentials, counted from the elements at 0 K, of −2.27 eV for N and −0.09 eV for Te, in equilibrium with solid MgTe from the Materials Project, solid MgTe₂ from the Materials Project, solid Si₂Te₃ from our own calculations and solid Si₃N₄ from the Materials Project. These energies put the crystal 30 meV per atom above its competing phases of other formulas, which is within the functional's error, so it is taken as level with them, which narrows the chemical potentials' range or fixes them.", "At a charge of +1 at least one starting structure didn't settle, or rearranged the whole cell, and is left out.", "These further numbers aren't settled. A state at a charge of +1 isn't counted, since the whole cell rearranged. If it is counted, then by r²SCAN+rVV10's own states, at +1 and −1, the uncounted state at a charge of +1 misses being stable by 1.33 eV."]}, "run_times": {"this_property": ["Our DFT code, r²SCAN single point, 2 runs (8 atoms): 10 s (36 k-points) and 12 s (147 k-points) on 4 vCPUs (AMD EPYC).", "Our DFT code, r²SCAN single point with band energies, 2 runs (8 atoms, 36 k-points): 12 s (bands at 17 k-points) and 16 s (bands at 39 k-points) on 4 vCPUs (AMD EPYC).", "Our DFT code, HSE06 single point with band energies (8 atoms, 75 k-points, bands at 3 k-points): 78 s on 16 vCPUs (AMD EPYC).", "Our DFT code, r²SCAN single point with band energies (8 atoms, 75 k-points, bands at 4 k-points): 12 s on 4 vCPUs (Intel Xeon Platinum 8488C).", "Our DFT code, r²SCAN DFPT Γ-point phonons, permittivity and Born charges with their ground state (8 atoms, 5×5×5 k-mesh, 7×7×7 k-mesh for the density and further k-points of its own for the field's response): 4.6 min on 4 vCPUs (Intel Xeon 6975P-C).", "pydefect, finite-size charge corrections, 8 runs: 2 to 3 s each on 4 vCPUs (AMD EPYC), summing to 22 s.", "Its runs, timed or not, include those on the perfect crystal, and any on an element, but not those behind its hull of competing phases."]}}